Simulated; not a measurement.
{"film": "fluorosilicate glass (SiOF) with 7% F", "guest": "Co", "charge": "+1", "method": "Plane-wave PAW DFT in our DFT code, at Γ, in fixed periodic cells with one added atom of the guest. Many starts were proposed by a learned potential, and r²SCAN found every structure here, with a cutoff of 330 eV, coarse grids and a held total spin. Energies are single points at those structures, with a free spin and the program's search for lower electronic states, in r²SCAN, r²SCAN+rVV10 and PBEsol at 570 eV, and in HSE06 and DD-PBE0 at 510 eV. (The cutoffs are smooth, and the program's warnings quote their upper ends, 10% higher.) Another method may prefer another site, spin or path than r²SCAN's. DD-PBE0 is PBE0 with 1/ε∞ of exact exchange, here 0.48. A full shell with a wide gap was tested for a magnetic state only in r²SCAN. There is no spin–orbit coupling, and no thermal or zero-point term. A cell's highest filled and lowest empty Kohn–Sham levels are given where they lie at the guest, shifted for its images, which can put them outside the gap.", "cells": "The film is modelled by 5 periodic cells, with no surface, which were chosen from 12 for a low energy and a wide gap. Each was built from chosen groups, with no dangling bond, by Wooten, Winer and Weaire's bond switching on our own rough springs, at a chosen 2.1 g/cm³, so its chemistry is assumed, and a deposited film has more defects. The learned potential PET-MAD-S 1.6 then relaxed each, with or without a brief anneal, and kept whichever of 50 or more local disturbances lowered it, and r²SCAN+rVV10 relaxed it to zero stress. This record uses 3 of them.", "check_against_measurements": "This film and charge haven't been checked. In the method's main check, which it missed, singly charged ions' barriers in SiO₂ and As₂Se₃ were about a quarter too low. Six looser comparisons were from 56% too low to 31% too high, and four disputed or doubtful measurements were missed by factors of 2 to 9.", "known_errors": "Cells' barriers scatter by a median 21% of their mean. A missed chain leaves a barrier too high, and a missed site too low. Searched twice as hard from another seed, 11 barriers under 2.8 eV moved by a mean of 7% (37% at worst). Higher ones are usually too high: 11 moved by a mean of 12% (39% at worst), mostly downwards. The RPA, at r²SCAN's structures, differed from 113 full shells' barriers by a mean of 4%, and VASP's r²SCAN from 14 barriers by 1%. In cells four times as large, 9 barriers at charge +1 moved by a mean of 1.4%, and 3 other saddles weren't found again. Real films have rarer and deeper traps, and other defects, than a few small cells do.", "film_alone": {"atoms_in_a_cell": {"Si": 36, "F": 8, "O": 68}, "density_g_per_cm3": 2.2, "r²SCAN_permittivity_at_Γ_as_a_median_of_three_cells": {"static": 3.58, "optical": 2.07}, "gap_at_Γ_eV": {"r²SCAN": 6.57, "r²SCAN+rVV10": 6.45, "PBEsol": 5.86, "HSE06": 7.68, "DD-PBE0": 10.86}}, "definitions": "A cell's barrier is the highest top on the lowest chain of hops found that takes the guest from its lowest site to a site at least 10 Å away, and counts from the lowest site. The search, in r²SCAN, pulled the guest from the low sites in many directions, ran elastic bands between some of them, converged the saddles that mattered, and relaxed to both sides of each. The other methods were run only at the first site and r²SCAN's one or two highest tops, so they can miss their own highest. It's that atom's own barrier, with no field and no other defect. The charge is the whole cell's, and the barrier has no correction for its images. The film's strain energy is that of its atoms as they stand, with the guest taken away, over the untouched film. Its lasting change compares the last site with the first, each emptied and relaxed. Two of the film's atoms count as bonded up to 0.33 Å over their covalent radii's sum, unless both are Si, Ge, B or P and they share two or more N, O or C neighbours. A bond is listed as broken or made only if their distance also changes by over 0.5 Å, and a metal's contacts with metals, Si or Ge aren't listed.", "this_charge's_mean_energy_over_the_stablest_at_mid-gap_eV": {"r²SCAN": 0.0, "HSE06": 0.0}, "mean_barrier_eV": {"r²SCAN": 0.56, "r²SCAN+rVV10": 0.55, "PBEsol": 0.61, "HSE06": 0.57, "DD-PBE0": 0.56}, "methods_spread_percent_of_r²SCAN's": 11, "methods_agree_on_the_cells'_order": true, "rates": {"about": "log₁₀ of the rate a second of such a move, from each method's mean barrier, with an assumed prefactor of 10¹³ a second, no field, and the film and the charge unchanged. An error of 0.2 eV is 1.5 powers of ten at 400 °C.", "100 °C": {"r²SCAN": 5.4, "r²SCAN+rVV10": 5.6, "PBEsol": 4.8, "HSE06": 5.3, "DD-PBE0": 5.4, "r²SCAN's_slowest_and_fastest_cells": [4.2, 6.0]}, "400 °C": {"r²SCAN": 8.8, "r²SCAN+rVV10": 8.9, "PBEsol": 8.4, "HSE06": 8.7, "DD-PBE0": 8.8, "r²SCAN's_slowest_and_fastest_cells": [8.1, 9.1]}}, "by_cell": {"cell 1": {"search": "268 pulls and 17 bands met 85 sites and 25 converged saddles, in 6,998 force calls, of which the last 3,798 gained little or nothing.", "barrier_eV": {"r²SCAN": 0.65, "r²SCAN+rVV10": 0.63, "PBEsol": 0.67, "HSE06": 0.65, "DD-PBE0": 0.7}, "r²SCAN": {"lowest_site": {"film's_bonds_changed": "none", "neighbours_Å": "O 2.04, O 2.14, O 2.16, F 2.41, O 2.45", "guest's_Bader_charge_e": 0.84, "cell's_moment_μB": 2.0, "guest's_Hirshfeld_moment_μB": 1.91, "highest_filled_level": {"over_the_film's_valence_edge_eV": 3.27, "share_on_the_guest": 0.93}, "film's_strain_energy_eV": 0.53, "atoms_within_3.6_Å_of_the_guest_xyz": "O -1.28 1.55 -0.35; O 1.21 -1.76 -0.16; O -0.84 -1.52 1.28; F 1.27 0.47 1.99; O -1.40 -0.43 -1.97; Si 0.09 -2.69 0.62; Si -1.87 1.13 -1.83; Si -1.86 2.66 0.74; Si 2.85 -1.82 -0.38; Si -1.86 -1.40 2.55"}, "highest_top": {"distance_from_the_lowest_site_Å": 9.8, "film's_bonds_changed_since_then": "none", "neighbours_Å": "O 2.05, O 2.11", "guest's_Bader_charge_e": 0.82, "cell's_moment_μB": 2.0, "guest's_Hirshfeld_moment_μB": 1.93, "highest_filled_level": {"over_the_film's_valence_edge_eV": 2.47, "share_on_the_guest": 0.94}, "lowest_empty_level": {"over_the_film's_valence_edge_eV": 4.4, "share_on_the_guest": 0.49}, "film's_strain_energy_eV": 0.54, "atoms_within_3.6_Å_of_the_guest_xyz": "O 1.58 0.86 -0.99; O 0.67 -1.29 1.53; O -1.01 0.43 2.32; Si -0.68 -1.17 2.49; O -0.67 -0.10 -2.82; Si 1.04 2.41 -1.28; O -0.45 2.24 -1.86; O 3.05 -0.44 0.69; Si 3.11 0.29 -0.75; Si 2.32 -1.44 1.72; O -1.77 -2.10 1.80; O 1.07 3.16 0.13; Si -1.21 1.42 -3.04"}, "hops": [{"top_eV": 0.54, "top_is": "a site with next to no barrier beside it", "neighbours_at_the_top_Å": "F 2.11, O 2.15, O 2.22, O 2.22, Si 2.51", "next_site_eV": 0.16, "neighbours_there_Å": "O 2.01, O 2.04, F 2.28, O 2.49", "guest_moves_Å": 3.6, "film's_largest_move_Å": 0.2, "lesser_sites_passed": 1}, {"top_eV": 0.33, "neighbours_at_the_top_Å": "F 2.20, O 2.22, O 2.29, O 2.34", "next_site_eV": 0.22, "neighbours_there_Å": "O 2.05, O 2.06, O 2.17, O 2.23", "guest_moves_Å": 3.6, "film's_largest_move_Å": 0.2, "lesser_sites_passed": 3}, {"top_eV": 0.46, "neighbours_at_the_top_Å": "O 2.08, O 2.19, O 2.23", "next_site_eV": 0.39, "neighbours_there_Å": "O 2.14, O 2.16, O 2.24", "guest_moves_Å": 2.1, "film's_largest_move_Å": 0.3}, {"top_eV": 0.65, "neighbours_at_the_top_Å": "O 2.05, O 2.11", "next_site_eV": 0.54, "neighbours_there_Å": "O 2.15, O 2.16, O 2.17, O 2.19", "guest_moves_Å": 1.9, "film's_largest_move_Å": 0.4, "lesser_sites_passed": 1}], "film's_bonds_changed_at_the_end": "none", "lasting_change_in_the_film_eV": 0.0}}, "cell 2": {"search": "293 pulls and 17 bands met 93 sites and 29 converged saddles, in 7,683 force calls, of which the last 4,429 gained little or nothing.", "barrier_eV": {"r²SCAN": 0.52, "r²SCAN+rVV10": 0.5, "PBEsol": 0.61, "HSE06": 0.55, "DD-PBE0": 0.47}, "r²SCAN": {"lowest_site": {"film's_bonds_changed": "none", "neighbours_Å": "O 2.05, O 2.14, O 2.23, O 2.33", "guest's_Bader_charge_e": 0.81, "cell's_moment_μB": 2.0, "guest's_Hirshfeld_moment_μB": 1.93, "highest_filled_level": {"over_the_film's_valence_edge_eV": 2.73, "share_on_the_guest": 0.92}, "film's_strain_energy_eV": 0.59, "atoms_within_3.6_Å_of_the_guest_xyz": "O 0.05 0.62 1.95; O -0.07 0.82 -1.97; O 0.21 -1.64 -1.50; O -2.02 -0.58 1.02; Si -1.61 0.46 2.20; Si 0.06 -0.62 -2.78; Si 1.19 -2.94 -1.24; Si 1.23 0.76 3.13; Si -0.58 2.29 -2.57; O 2.54 -2.30 -0.68; Si -2.62 -2.12 1.11"}, "highest_top": {"distance_from_the_lowest_site_Å": 7.0, "film's_bonds_changed_since_then": "none", "neighbours_Å": "O 2.13, F 2.14, F 2.14, O 2.52", "guest's_Bader_charge_e": 0.86, "cell's_moment_μB": 2.0, "guest's_Hirshfeld_moment_μB": 1.93, "highest_filled_level": {"over_the_film's_valence_edge_eV": 2.87, "share_on_the_guest": 0.93}, "lowest_empty_level": {"over_the_film's_valence_edge_eV": 4.85, "share_on_the_guest": 0.35}, "film's_strain_energy_eV": 0.47, "atoms_within_3.6_Å_of_the_guest_xyz": "O 0.86 1.93 0.27; F -1.50 1.04 -1.11; F 1.19 -1.65 0.67; O 0.13 -0.35 2.49; Si 0.42 -1.88 2.07; O 2.76 0.28 -0.54; Si 2.45 1.55 0.40; O 0.22 -1.94 -2.20; O -0.18 0.40 -3.20; O -0.95 -2.64 1.71; Si -1.46 1.24 -2.72; Si 0.10 3.41 0.44"}, "hops": [{"top_eV": 0.35, "neighbours_at_the_top_Å": "O 2.10, O 2.23, O 2.25, O 2.46", "next_site_eV": 0.07, "neighbours_there_Å": "O 2.03, O 2.17, O 2.22, O 2.22", "guest_moves_Å": 4.3, "film's_largest_move_Å": 0.4, "lesser_sites_passed": 1}, {"top_eV": 0.38, "top_is": "the highest point of a pull or a band, as no saddle converged", "neighbours_at_the_top_Å": "O 2.10, O 2.12, O 2.42", "next_site_eV": 0.15, "neighbours_there_Å": "O 2.06, O 2.16, O 2.20, F 2.37", "guest_moves_Å": 2.7, "film's_largest_move_Å": 0.5, "lesser_sites_passed": 1}, {"top_eV": 0.34, "neighbours_at_the_top_Å": "O 2.03, O 2.09, F 2.28", "next_site_eV": 0.0, "neighbours_there_Å": "O 2.08, O 2.10, F 2.30, O 2.36", "guest_moves_Å": 2.9, "film's_largest_move_Å": 0.7, "lesser_sites_passed": 1}, {"top_eV": 0.52, "neighbours_at_the_top_Å": "O 2.13, F 2.14, F 2.14, O 2.52", "next_site_eV": 0.17, "neighbours_there_Å": "O 2.19, F 2.19, O 2.21, F 2.30, O 2.31", "guest_moves_Å": 4.7, "film's_largest_move_Å": 0.5, "lesser_sites_passed": 3}, {"top_eV": 0.45, "neighbours_at_the_top_Å": "O 2.10, F 2.11, O 2.29, O 2.46", "next_site_eV": 0.12, "neighbours_there_Å": "O 2.11, F 2.17, O 2.17, O 2.33", "guest_moves_Å": 4.2, "film's_largest_move_Å": 0.4, "lesser_sites_passed": 2}, {"top_eV": 0.36, "top_is": "the highest point of a pull or a band, as no saddle converged", "neighbours_at_the_top_Å": "O 2.10, F 2.11, O 2.18, O 2.37", "next_site_eV": 0.15, "neighbours_there_Å": "O 1.98, O 2.05, O 2.25", "guest_moves_Å": 3.5, "film's_largest_move_Å": 0.5, "lesser_sites_passed": 1}], "film's_bonds_changed_at_the_end": "none", "lasting_change_in_the_film_eV": 0.0}}, "cell 3": {"search": "221 pulls and 25 bands met 70 sites and 22 converged saddles, in 6,536 force calls, of which the last 3,807 gained little or nothing.", "barrier_eV": {"r²SCAN": 0.52, "r²SCAN+rVV10": 0.52, "PBEsol": 0.57, "HSE06": 0.52, "DD-PBE0": 0.52}, "r²SCAN": {"lowest_site": {"film's_bonds_changed": "none", "neighbours_Å": "O 2.10, O 2.13, O 2.26, O 2.30, O 2.39", "guest's_Bader_charge_e": 0.82, "cell's_moment_μB": 2.0, "guest's_Hirshfeld_moment_μB": 1.9, "highest_filled_level": {"over_the_film's_valence_edge_eV": 2.97, "share_on_the_guest": 0.93}, "film's_strain_energy_eV": 0.51, "atoms_within_3.6_Å_of_the_guest_xyz": "O -2.03 0.48 0.23; O 2.13 -0.12 -0.05; O 0.83 2.09 0.24; O -0.74 -0.35 2.15; O 0.35 0.05 -2.36; Si 2.32 1.43 0.42; Si -2.31 -0.26 1.66; Si -2.39 1.63 -0.88; Si 2.57 -1.66 -0.43; Si -1.19 -0.20 -2.86; O -1.58 -1.61 -2.19; O -0.84 -2.94 0.73; O 1.68 -2.69 0.41; O -2.15 0.97 -2.33; O -1.43 2.92 -0.73; Si -0.07 3.45 -0.01; Si 1.73 -0.60 -2.97; O 2.25 -1.78 -2.01"}, "highest_top": {"distance_from_the_lowest_site_Å": 1.6, "film's_bonds_changed_since_then": "none", "neighbours_Å": "O 2.01, O 2.01, O 2.21", "guest's_Bader_charge_e": 0.8, "cell's_moment_μB": 2.0, "guest's_Hirshfeld_moment_μB": 1.88, "highest_filled_level": {"over_the_film's_valence_edge_eV": 2.63, "share_on_the_guest": 0.92}, "lowest_empty_level": {"over_the_film's_valence_edge_eV": 4.93, "share_on_the_guest": 0.54}, "film's_strain_energy_eV": 0.63, "atoms_within_3.6_Å_of_the_guest_xyz": "O 0.82 1.53 -1.02; O -0.97 -1.47 0.98; O -2.00 -0.25 -0.90; O 1.92 -0.79 -1.44; Si 2.25 0.72 -0.98; O -0.17 0.38 2.65; Si -2.49 -1.18 0.36; O 2.66 0.60 0.58; Si -0.43 -1.21 2.51; Si -0.24 2.76 -1.34; O -1.50 2.07 -2.08; Si -2.48 0.79 -2.06; F 0.91 -1.99 2.69; O -0.74 3.40 0.04"}, "hops": [{"top_eV": 0.52, "neighbours_at_the_top_Å": "O 2.01, O 2.01, O 2.21", "next_site_eV": 0.23, "neighbours_there_Å": "O 2.03, O 2.08, O 2.17, O 2.24", "guest_moves_Å": 4.0, "film's_largest_move_Å": 0.3, "lesser_sites_passed": 1}, {"top_eV": 0.34, "top_is": "the highest point of a pull or a band, as no saddle converged", "neighbours_at_the_top_Å": "O 2.16, O 2.17, O 2.18, O 2.18, O 2.34", "next_site_eV": 0.26, "neighbours_there_Å": "O 2.06, O 2.17, O 2.25, O 2.25, O 2.27", "guest_moves_Å": 0.6, "film's_largest_move_Å": 0.4}, {"top_eV": 0.32, "neighbours_at_the_top_Å": "O 1.96, O 2.08, O 2.18", "next_site_eV": 0.13, "neighbours_there_Å": "O 2.01, O 2.11, O 2.13, O 2.33", "guest_moves_Å": 1.6, "film's_largest_move_Å": 0.4}, {"top_eV": 0.45, "neighbours_at_the_top_Å": "O 2.09, O 2.13, O 2.16, O 2.20", "next_site_eV": 0.29, "neighbours_there_Å": "O 2.13, O 2.21, O 2.22, O 2.22, F 2.22", "guest_moves_Å": 3.4, "film's_largest_move_Å": 0.4, "lesser_sites_passed": 1}, {"top_eV": 0.47, "neighbours_at_the_top_Å": "F 2.07, O 2.08, F 2.08, O 2.17", "next_site_eV": 0.24, "neighbours_there_Å": "O 2.15, F 2.19, F 2.24, O 2.26, O 2.34", "guest_moves_Å": 3.1, "film's_largest_move_Å": 0.4, "lesser_sites_passed": 3}, {"top_eV": 0.38, "neighbours_at_the_top_Å": "F 2.05, O 2.10, O 2.12, O 2.47", "next_site_eV": 0.27, "neighbours_there_Å": "F 2.07, O 2.13, O 2.17, O 2.19", "guest_moves_Å": 2.2, "film's_largest_move_Å": 0.4, "lesser_sites_passed": 1}], "film's_bonds_changed_at_the_end": "none", "lasting_change_in_the_film_eV": 0.0}}}, "run_times": ["further relaxations at one charge, in r²SCAN at the searches' cutoff, in our DFT code, 3 runs (113 atoms): 163 to 195 s each on one H200.", "a stretch of the search for hops, in r²SCAN at the searches' cutoff, in our DFT code, 3 runs (113 atoms): 2,979 to 3,493 s each on one H200.", "bands that could complete a lower chain, in r²SCAN at the searches' cutoff, in our DFT code, 2 runs (113 atoms): 114 to 210 s each on one H100.", "single points in r²SCAN, with the search for lower states, in our DFT code, 9 runs (112 to 113 atoms): 194 to 1,625 s each on 8 vCPUs (AMD EPYC, Intel Xeon).", "single points in r²SCAN, then r²SCAN+rVV10, then PBEsol, with the search for lower states, in our DFT code, 9 runs (113 atoms): 232 to 961 s each on 8 vCPUs (AMD EPYC, Intel Xeon).", "single points in HSE06, then DD-PBE0, with the search for lower states, in our DFT code, 5 runs (113 atoms): 699 to 4,892 s each on 16 vCPUs (AMD EPYC, Intel Xeon).", "single points in HSE06, then DD-PBE0, with the search for lower states, in our DFT code, 4 runs (113 atoms): 40 to 49 s each on one H100.", "relaxations of the film with the guest taken out, in r²SCAN at the searches' cutoff, in our DFT code, 3 runs (112 atoms): 406 to 442 s each on 4 vCPUs (Intel Xeon)."]}